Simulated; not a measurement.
{"formula": "Rh2Pt3Cu3", "space_group": "Immm", "property": "orbital make-up of the electronic states", "method": {"name": "r²SCAN, with Löwdin's projections of the states", "program": "our DFT code", "known_error": "In our tests on 61 crystals, our DFT code and VASP agreed within 0.05 eV on a centre and 1 point on a share nine times in ten, but another choice of orbitals often changes a share by 10 to 60% of itself, and typically moves a centre by 0.1 eV, or by 0.3 for an early metal's d and 0.7 for a metal's p."}, "notes": ["Our DFT code projects the states on free atoms' orbitals, made orthogonal by Löwdin's method, and our own script averages over energy, so counts and shares are approximate.", "A shell's centre is the mean energy of the middle 80% of its filled states, over all its element's atoms, and its marks are the means around their 10% and 90% points. Its count includes its share of the bonds, so a formally empty shell has one too.", "Energies are from the Fermi level, and states are counted down to −12 eV. A shell may have gaps between its marks, so its centre is a mean and needn't be a level. Weight in a distant band can pull a mark far out, and the centre too.", "Densities of states are of both spins, and are converged to about 5%, except beside narrow peaks and in dips. Those at the Fermi level are averaged over about 0.1 eV, so beside a steep edge they take in its tail.", "The rest of the states lies in shells that aren't named, such as most elements' outer s, or in no orbital, as between the atoms. Most metals' empty p shells aren't projected on, so their neighbours' counts and shares take in part of that weight.", "These states are calculated without spin–orbit coupling, which would split Pt 5d.", "The remaining notes are on the crystal's structure and ground state.", "The magnetic orders were compared without spin–orbit coupling, which is strong on Rh, and can change which is lowest.", "r²SCAN can give a metal moments that are too large, or that the real one lacks, and can choose the wrong order."], "values": {"filled_shells": {"Rh 4d": {"electrons_per_atom": 8.2, "centre_eV": -2.81, "lower_mark_eV": -5.4, "upper_mark_eV": -0.5}, "Pt 5d": {"electrons_per_atom": 9.0, "centre_eV": -3.33, "lower_mark_eV": -5.6, "upper_mark_eV": -0.7}, "Cu 3d": {"electrons_per_atom": 9.7, "centre_eV": -2.49, "lower_mark_eV": -4.3, "upper_mark_eV": -1.1}}, "states_at_the_fermi_level_per_eV_per_atom": 0.62, "mean_states_per_eV_per_atom_in_ranges_from_the_fermi_level": {"−1.5 to 0 eV": 1.42, "−0.3 to 0 eV": 0.92, "0 to 0.3 eV": 0.71, "0 to 1.5 eV": 0.49}, "shares_at_the_fermi_level_percent": {"Rh 4d": 43, "Pt 5d": 29, "Cu 3d": 14, "the rest": 15}, "states_at_the_fermi_level_per_eV_per_atom_of_its_element": {"Rh 4d": 1.05, "Pt 5d": 0.48, "Cu 3d": 0.22}}, "structure": {"cell": {"a": 3.695, "b": 3.817, "c": 15.485}, "sites": [["Rh", "4i", 0, 0, 0.2498], ["Pt", "2a", 0, 0, 0], ["Pt", "4j", 0.5, 0, 0.3753], ["Cu", "2c", 0.5, 0.5, 0], ["Cu", "4j", 0.5, 0, 0.1238]], "relaxed_in": "r²SCAN", "starting_structure": "a calculated one from the Alexandria database"}, "ground_state": {"method": "r²SCAN", "program": "our DFT code", "energy_above_hull_meV_per_atom": 65, "magnetic_order": "antiferromagnetic"}, "notes_on_the_results": {"notes": ["Within 1.5 eV of the Fermi level the density of states, per eV and atom and averaged over about 0.1 eV, is highest (1.78) at the lower end of that range. Within 1.5 eV of the Fermi level it is lowest (0.28) at +1.30 eV."]}, "run_times": {"this_property": ["Our DFT code, r²SCAN single point with density of states (16 atoms, 270 k-points, 1,530-point k-mesh for the density of states, spin-polarised): 2.4 min on 16 vCPUs (AMD EPYC)."]}}